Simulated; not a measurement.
{"formula": "CsCaMnCl6", "space_group": "C2", "property": "magnetic ground state among collinear orders", "method": {"name": "r²SCAN+U+rVV10 (U = 1.7 eV on Mn)", "program": "dft", "known_error": "On oxides and halides with a U in our tests, it told rightly whether a magnet has a net moment or is an antiferromagnet in 158 of 184, missed measured ordered moments by 0.3 μB on average, and gave an order to 10 of 11 that really have none. Its competing phases and elements may have used any of our builds. Put on one zero, their energies agreed within 0.13 meV per atom in nine of ten, but about one magnetic run in fifty ended in another state."}, "notes": ["The moments are spins alone, and a site's is that within a sphere whose radius is about 0.4 of its atom's shortest bond.", "A label such as Cl1 counts that element's sites, in the structure's order.", "In our tests on five chlorides and bromides, the gap in r²SCAN with a U was up to 1.5 eV too narrow."], "caution": "Some of these results are doubtful; see the notes after them.", "values": {"magnetic_order": "ferromagnetic", "kind_of_order_is_decided_in_this_method": false, "net_moment_μB_per_formula_unit": 4.0, "magnetisation_T": 0.16, "site_moments_μB": {"Mn": 3.78, "Cl1": -0.05, "Cl2": -0.04, "Cl3": 0.04}, "list_of_orders": [{"order": "parallel spins", "energy_meV_per_magnetic_atom": 0}, {"order": "spins opposed in none of the Mn–Mn pairs at 6.51 Å and all at 7.64 Å", "energy_meV_per_magnetic_atom": 0.1}, {"order": "spins opposed in half of the Mn–Mn pairs at 6.51 Å and all at 7.64 Å", "energy_meV_per_magnetic_atom": 0.3}, {"order": "spins opposed in half of the Mn–Mn pairs at 6.51 Å and none at 7.64 Å", "energy_meV_per_magnetic_atom": 0.3}, {"order": "spins opposed in all of the Mn–Mn pairs at 6.51 Å and all at 7.64 Å", "energy_meV_per_magnetic_atom": 0.7}]}, "structure": {"cell": {"a": 6.959, "b": 11.014, "c": 7.641, "beta": 93.46}, "sites": [["Cs", "2a", 0, 0, 0], ["Ca", "2b", 0, 0.6735, 0.5], ["Mn", "2b", 0, 0.3213, 0.5], ["Cl", "4c", 0.1437, 0.4709, 0.6747], ["Cl", "4c", 0.165, 0.176, 0.6712], ["Cl", "4c", 0.2207, 0.8103, 0.7154]], "relaxed_in": "r²SCAN+U+rVV10 (U = 1.7 eV on Mn)", "starting_structure": "a calculated one from the Alexandria database"}, "ground_state": {"method": "r²SCAN+U+rVV10", "program": "dft", "energy_above_hull_meV_per_atom": 71}, "notes_on_the_results": {"notes": ["By their coarse meshes of k-points, the list's energies can be several meV off.", "The lowest orders that were compared lie within 1 meV per magnetic atom of each other, so in this method the crystal would order only below about 10 K, if at all, unless other pairs of spins couple more strongly.", "The magnetic order is undecided, since the lowest states are too close to rank with confidence. One of them has opposed spins and no net moment, and the values are for another.", "This is the lowest state found from six collinear starts. The list's distances and energies, per Mn, are from rougher runs with fewer k-points, on the structure relaxed from parallel spins. With the full k-points, and relaxed only where that promised a gain, the best other state lies 0.1 meV per Mn higher. The gap depends on the order: in r²SCAN+U+rVV10 and on the same k-points, another state, with opposed spins and no net moment, has a gap that is 0.06 eV wider. The list leaves out further states, from +0.8 up.", "The electrons with a U may settle in several states, and this is the lowest that a search found in this cell."]}}